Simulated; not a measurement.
{"formula": "LiMnRuO6", "space_group": "C2", "property": "Bader charges", "method": {"name": "r²SCAN, with Bader's analysis of the density", "program": "our DFT code", "known_error": "In our tests on over 100 crystals, our DFT code's and VASP's mean charges of an element differed by 0.01 e in the median, and by about 0.3 e at most, in perchlorates, where our DFT code's match a calculation with all the electrons."}, "notes": ["Sites are numbered by element in the order of the structure's list, and are given only where an element's atoms differ by 0.05 e or more.", "A Bader charge is not an oxidation state: in a salt it's usually smaller, and in an alloy it also counts how the atoms share the space.", "Our own script averages the atoms' charges, and gives any maximum of the density on a bond between two like atoms of a non-metal or metalloid to those atoms.", "The remaining notes are on the crystal's structure and ground state.", "r²SCAN can choose the wrong magnetic order, or give one to a crystal that really has none."], "caution": "The crystal's structure or ground state is in some doubt; see the notes after the results.", "values": {"mean_charges_e": {"Li": 0.92, "Mn": 2.0, "Ru": 2.32, "O": -0.87}, "charges_of_unlike_sites_e": {"O1": -0.91, "O2": -0.85, "O3": -0.86}, "mean_basin_volumes_Å3": {"Li": 3.4, "Mn": 6.5, "Ru": 9.2, "O": 14.2}}, "structure": {"cell": {"a": 4.903, "b": 8.833, "c": 4.967, "beta": 104.84}, "sites": [["Li", "2a", 0, 0, 0], ["Mn", "2b", 0, 0.4547, 0.5], ["Ru", "2b", 0, 0.7817, 0.5], ["O", "4c", 0.1896, 0.6172, 0.706], ["O", "4c", 0.239, 0.8255, 0.2735], ["O", "4c", 0.2503, 0.4251, 0.2801]], "relaxed_in": "r²SCAN", "starting_structure": "a calculated one from the Open Quantum Materials Database"}, "ground_state": {"method": "r²SCAN", "program": "our DFT code", "energy_above_hull_meV_per_atom": 170, "magnetic_order": "antiferromagnetic"}, "notes_on_the_results": {"notes": ["The remaining notes are on the crystal's structure and ground state.", "Started from a learned potential's guess instead, DFT relaxes the crystal into another form, with space group P312 and 10.49 Å³ per atom, which is 9 meV per atom lower, and which the energy above the hull doesn't count.", "In its magnetic order, a distortion strains the crystal by up to 0.4% and shifts atoms by up to 0.03 Å, which is averaged out in the structure that is given.", "Without a U, the gap in r²SCAN of a compound with moments on an open d shell can be several times too narrow.", "The ground state leaves out spin–orbit coupling, which is strong on Ru, and can change or remove the moments, and with them the order and any gap."]}, "run_times": {"this_property": ["Our DFT code, r²SCAN single point with Bader charges (18 atoms, 180 k-points, spin-polarised): 2.5 min on 16 vCPUs (Intel Xeon)."]}}